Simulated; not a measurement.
{"formula": "Ba7Ta2Nb4O21", "space_group": "R-3m", "property": "relaxed structure and formation energy", "method": {"name": "r²SCAN", "program": "dft", "known_error": "On oxides and halides in our tests, it missed measured formation enthalpies by 0.07 eV per atom and volumes by 1% on average. Its competing phases and elements may have used any of our builds. Put on one zero, their energies agreed within 0.13 meV per atom in nine of ten, but about one magnetic run in fifty ended in another state."}, "notes": ["A learned potential took the relaxation's first steps, and DFT finished it. No distortion of lower symmetry was looked for, except any that an order of spins or orbitals brings, so the crystal may be unstable against one.", "The values with spin–orbit coupling rest on a further run, with no atom moved and the spins started along c. All the others leave it out.", "The hull is built from a list of measured and predicted phases of these elements, in the same method. Most of those were relaxed by a learned potential and then loosely by DFT, which in a few left the potential's cell as it was.", "In our tests the cohesive energies of 22 transition metals missed by 0.4 eV per atom on average, and a compound carries its elements' errors in proportion.", "The states at the Fermi level are averaged over about 0.1 eV.", "A label such as Ba1 counts that element's sites, in the structure's order.", "The formation energy is relative to bcc Ba, bcc Ta, bcc Nb and O₂ molecules.", "Our list of phases has no other structure of this formula, so none was compared.", "Without a U, r²SCAN can turn an insulating oxide or halide with moments into a metal.", "r²SCAN can give a metal moments that are too large, or that the real one lacks, and can choose the wrong order."], "caution": "Some of these results are doubtful; see the notes after them.", "structure": {"cell": {"a": 5.805, "c": 49.665}, "sites": [["Ba", "3a", 0, 0, 0], ["Ba", "6c", 0, 0, 0.1498], ["Ba", "6c", 0, 0, 0.2355], ["Ba", "6c", 0, 0, 0.3819], ["Ta", "6c", 0, 0, 0.0722], ["Nb", "6c", 0, 0, 0.31], ["Nb", "6c", 0, 0, 0.4562], ["O", "9e", 0.5, 0, 0], ["O", "18h", 0.1634, 0.8366, 0.4731], ["O", "18h", 0.1644, 0.8356, 0.0931], ["O", "18h", 0.1642, 0.8358, 0.953]], "relaxed_in": "r²SCAN", "before_relaxation": {"source": "a guess, made by putting other elements into another crystal's structure, and relaxing or resizing it with learned potentials", "space_group": "R-3m", "cell": {"a": 5.807, "c": 49.754}, "sites": [["Ba", "3a", 0, 0, 0], ["Ba", "6c", 0, 0, 0.1499], ["Ba", "6c", 0, 0, 0.2354], ["Ba", "6c", 0, 0, 0.3818], ["Ta", "6c", 0, 0, 0.0721], ["Nb", "6c", 0, 0, 0.3099], ["Nb", "6c", 0, 0, 0.4561], ["O", "9e", 0.5, 0, 0], ["O", "18h", 0.1633, 0.8367, 0.4729], ["O", "18h", 0.1645, 0.8355, 0.0928], ["O", "18h", 0.1647, 0.8353, 0.9532]]}}, "values": {"formation_energy_eV_per_atom": -3.22, "energy_above_hull_meV_per_atom": 5, "cohesive_energy_eV_per_atom": 6.62, "band_gap_eV": 0.0, "states_at_fermi_level_per_eV_per_atom": 0.14, "unenhanced_sommerfeld_coefficient_mJ_per_K2_per_mol_of_atoms": 0.32, "density_g_per_cm3": 6.98, "volume_Å3_per_atom": 14.21, "magnetic_order": "ferromagnetic", "kind_of_order_is_decided_in_this_method": false, "net_moment_μB_per_formula_unit": 0.72, "formation_energy_with_spin_orbit_eV_per_atom": -3.22, "band_gap_with_spin_orbit_eV": 0.0, "states_at_fermi_level_with_spin_orbit_per_eV_per_atom": 0.14, "dimensions_of_bonding": 3, "is_polar": false, "nearest_neighbours_Å": {"Nb–O": 1.84, "Ta–O": 1.95, "Ba–O": 2.69}, "neighbours": {"Ba1, Ba3 and Ba4": "12 O at 2.69 to 3.04 Å [BaO₁₂ cuboctahedron]", "Ba2": "12 O (3 at 2.77, 6 at 2.95 and 3 at 3.26 Å) [BaO₁₂ anticuboctahedron]", "Ta": "6 O (3 at 1.95 and 3 at 2.07 Å) [TaO₆ octahedron, angles 87 to 94°]", "Nb1": "6 O (3 at 2.04 and 3 at 2.07 Å) [NbO₆ octahedron]", "Nb2": "6 O (3 at 1.84 and 3 at 2.25 Å) [NbO₆ octahedron, uneven bonds, angles 82 to 101°]", "O1": "2 Nb at 2.04 Å (180° apart) and 4 Ba (2 at 2.90 and 2 at 2.94 Å)", "O2": "1 Nb at 1.84 Å and 4 Ba (1 at 2.69, 1 at 2.77 and 2 at 2.95 Å)", "O3": "1 Ta at 1.95 Å, 1 Nb at 2.25 Å (Ta–O–Nb 171°) and 4 Ba (1 at 2.79, 2 at 2.91 and 1 at 3.26 Å)", "O4": "1 Nb at 2.07 Å, 1 Ta at 2.07 Å (Nb–O–Ta 178°) and 4 Ba (1 at 2.86, 2 at 2.90 and 1 at 3.04 Å)"}, "shortest_distances_of_other_pairs_Å": {"Ba–Nb": 3.55, "Ba–Ta": 3.55, "Ba–Ba": 3.75}, "lowest_mixture_of_other_formulas": [{"formula": "Ba5Ta2Nb2O15", "space_group": "P-3m1", "share_of_atoms": 0.706, "formation_energy_eV_per_atom": -3.271, "structure_is_from": "our own calculations"}, {"formula": "BaNbO3", "space_group": "Pm-3m", "share_of_atoms": 0.294, "formation_energy_eV_per_atom": -3.116, "structure_is_from": "the Materials Project"}], "energy_above_that_mixture_meV_per_atom": 5}, "notes_on_the_results": {"notes": ["Through its 12 O, each Ba shares faces with 6 to 7 Ba, 1 to 3 Ta and 3 to 6 Nb, and corners with 9 to 12 Ba and 0 to 3 Nb. Through its 6 O, Ta shares faces with 8 Ba, and corners with 6 Nb. Through its 6 O, Nb1 shares faces with 8 Ba, and corners with 3 Ta and 3 Nb (Nb–O–Nb 180°). Through its 6 O, Nb2 shares faces with 7 Ba, and corners with 3 Ba and 3 Ta.", "The relaxed crystal is itself among the listed phases, one built by analogy with a form of Ba₇Ti₂Nb₄O₂₁.", "The magnetic order is undecided, since the lowest states are too close to rank with confidence.", "Its Fermi level lies about 0.6 eV above a gap of about 2.6 eV, with 2 electrons between them for every 34 atoms."]}, "run_times": {"relaxation_and_ground_state": ["The learned potential PET-MAD, first guess at the structure, which DFT may not use (34 atoms): 23 s on 4 vCPUs (AMD EPYC).", "r²SCAN single point, 2 runs (34 atoms): 13 s (49 k-points, light settings) and 20 s (25 k-points, spin-polarised) on 4 vCPUs (AMD EPYC).", "r²SCAN single point, 20 runs (spin-polarised): from 11 s (34 atoms, 49 k-points, light settings) to 2.6 min (136 atoms, 16 k-points, light settings) on 16 vCPUs (AMD EPYC), summing to 11 min.", "r²SCAN relaxation, 4 runs (spin-polarised): from 39 s (34 atoms, 100 k-points, 7 steps) to 50 s (68 atoms, 49 k-points, 6 steps) on 16 vCPUs (AMD EPYC), summing to 2.9 min.", "r²SCAN single point with band energies, 2 runs (34 atoms, 242 k-points, spin-polarised): 37 s (bands at 8 k-points) and 69 s (bands at 80 k-points) on 16 vCPUs (AMD EPYC).", "r²SCAN single point with density of states (34 atoms, 49 k-points, 392-point k-mesh for the density of states, spin-polarised): 31 s on 16 vCPUs (AMD EPYC).", "r²SCAN+SOC single point with density of states (34 atoms, 49 k-points, 392-point k-mesh for the density of states): 79 s on 16 vCPUs (AMD EPYC).", "Together these used 4.6 vCPU-hours."]}}